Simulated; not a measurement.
{"formula": "CeNi2Al5", "space_group": "Immm", "property": "Bader charges", "method": {"name": "r²SCAN, with Bader's analysis of the density", "program": "our DFT code", "known_error": "In our tests on over 100 crystals, our DFT code's and VASP's mean charges of an element differed by 0.01 e in the median, and by about 0.3 e at most, in perchlorates, where our DFT code's match a calculation with all the electrons."}, "notes": ["Sites are numbered by element in the order of the structure's list, and are given only where an element's atoms differ by 0.05 e or more.", "A Bader charge is not an oxidation state: in a salt it's usually smaller, and in an alloy it also counts how the atoms share the space.", "Our own script averages the atoms' charges, and gives any maximum of the density on a bond between two like atoms of a non-metal or metalloid to those atoms.", "Electrons between the atoms, as in an electride, count as an atom's unless the density has a maximum there.", "The remaining notes are on the crystal's structure and ground state.", "r²SCAN leaves the 4f electron of trivalent Ce at the Fermi level, which can make an insulator a metal. A partly filled 4f shell has several states in r²SCAN, and a calculation can end in one that is up to 0.1 eV per atom above the lowest.", "r²SCAN can give a metal moments that are too large, or that the real one lacks, and can choose the wrong order."], "structure": {"cell": {"a": 3.983, "b": 7.007, "c": 9.531}, "sites": [["Ce", "2a", 0, 0, 0], ["Ni", "4j", 0.5, 0, 0.2614], ["Al", "2d", 0.5, 0, 0.5], ["Al", "8l", 0, 0.1893, 0.3409]], "relaxed_in": "r²SCAN", "starting_structure": "a measured one from the Crystallography Open Database"}, "values": {"mean_charges_e": {"Ce": 1.43, "Ni": -3.65, "Al": 1.17}, "charges_of_unlike_sites_e": {"Al1": 1.31, "Al2": 1.14}, "mean_basin_volumes_Å3": {"Ce": 21.5, "Ni": 28.5, "Al": 10.9}}, "ground_state": {"method": "r²SCAN", "program": "our DFT code", "energy_above_hull_meV_per_atom": 0, "magnetic_order": "antiferromagnetic"}, "run_times": {"this_property": ["Our DFT code, r²SCAN single point with Bader charges (16 atoms, 540 k-points, spin-polarised): 1.8 min on 16 vCPUs (AMD EPYC)."]}}